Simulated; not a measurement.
{"formula": "Tl2InAlSe4", "space_group": "C2", "property": "Bader charges", "method": {"name": "r²SCAN+rVV10, with Bader's analysis of the density", "program": "our DFT code", "known_error": "In our tests on over 100 crystals, our DFT code's and VASP's mean charges of an element differed by 0.01 e in the median, and by about 0.3 e at most, in perchlorates, where our DFT code's match a calculation with all the electrons."}, "notes": ["A Bader charge is not an oxidation state: in a salt it's usually smaller, and in an alloy it also counts how the atoms share the space.", "Our own script averages the atoms' charges, and gives any maximum of the density on a bond between two like atoms of a non-metal or metalloid to those atoms.", "The values leave out spin–orbit coupling.", "The remaining notes are on the crystal's structure and ground state.", "The gap in r²SCAN+rVV10 is typically 20 to 30% too narrow, by our tests.", "With spin–orbit coupling a gap in r²SCAN+rVV10 is usually too narrow, so it needn't be nearer the real one than the gap without."], "structure": {"cell": {"a": 9.977, "b": 8.691, "c": 7.342, "beta": 132.6}, "sites": [["Tl", "2a", 0, 0, 0], ["Tl", "2b", 0, 0.7509, 0.5], ["In", "2a", 0, 0.5356, 0], ["Al", "2b", 0, 0.2885, 0.5], ["Se", "4c", 0.1743, 0.423, 0.4361], ["Se", "4c", 0.2299, 0.1802, 0.9043]], "relaxed_in": "r²SCAN+rVV10", "starting_structure": "a calculated one from the Alexandria database"}, "values": {"mean_charges_e": {"Tl": 0.59, "In": 1.14, "Al": 2.22, "Se": -1.13}, "mean_basin_volumes_Å3": {"Tl": 31.6, "In": 20.6, "Al": 6.5, "Se": 36.0}}, "ground_state": {"method": "r²SCAN+rVV10", "program": "our DFT code", "energy_above_hull_meV_per_atom": 61, "magnetic_order": "none"}, "run_times": {"this_property": ["Our DFT code, r²SCAN+rVV10 single point with Bader charges (8 atoms, 180 k-points): 84 s on 4 vCPUs (Intel Xeon)."]}}